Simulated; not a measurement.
{"step": "SiH3OCH(CH2N(CH3)2)(CH3)* → SiH2OCH(CH2N(CH3)2)(CH3)* + H*", "face": "Cu(111)", "about": "Part of a network of reactions for the thermal atomic layer deposition of Cu on itself. The slab was cut from the crystal at rev-vdW-DF2's lattice (a = 3.608 Å), and is 6.2 Å thick, with its lowest 50% of atoms held. In rev-vdW-DF2's tests of this slab with Cl, CO and an adatom, a finer k-mesh than the energies' moved an energy of adsorption by up to 0.02 eV (1.4%), a wider cell (where the site was the same) by 0.03 eV (2.2%), and more held layers by 0.04 eV (3.0%), where the percentages are of those energies' mean size.", "method": "Plane-wave PAW DFT in our DFT code. rev-vdW-DF2 made the structures and vibrations, from starts that learned potentials proposed, and r²SCAN+rVV10, optB88-vdW and RPBE are single points on those structures. optB88-vdW is close kin to rev-vdW-DF2, so their agreement shows little, and RPBE has no dispersion, so it binds large fragments too weakly. A star marks what is adsorbed. Each fragment is alone in its cell on a clean face, where a film that grows is crowded and rough. Energies are electronic, with no zero-point energy unless they say so. The slab is Cu64, with its lowest 32 atoms held, in a cell of 0.90 nm² by 25 Å, with a dipole correction. Its k-mesh is 2×2 shifted for structures and 4×4 shifted for energies, which are extrapolated from a Gaussian smearing of 0.2 eV. Each energy had a search for lower electronic states. rev-vdW-DF2's also tested for a magnet, and the other methods have spin only where it found one. Wavenumbers are with the slab held still, so by the reduced mass the stretch of a bond to one of its atoms is too low, by up to about half where that atom is much the lighter. Reactants and products are each at their lowest found, and apart, from runs that aren't among those timed here. For a metal complex that any cycle doses, a whole silane, H2, O2, O3 and N2O, that is only among the forms in which it lands from the gas. Free molecules and solids were relaxed in rev-vdW-DF2 too, in cells and meshes of their own, and each method has one cutoff for them and the slab. Atoms count as bonded within 1.22 times the sum of their covalent radii plus 0.1 Å, and hollows of different stacking aren't told apart.", "search": "The learned potential PET-MAD began 36 scans and 80 guesses with the bonds half made, and refined the lowest. Another learned potential climbed from 32 copies of the lowest tops. DFT tried 2 of the lowest paths, and a lower one may exist. Moves between sites and conformers are taken to be faster than the step. One calculator jumped between all these structures, which is the likely cause of any warning on its trajectory's energy.", "known_errors": ["Against 15 barriers of small molecules on Ru, Rh, Ir and NiAl, derived from measurements (three are those of functionals that match molecular beams, one of them RPBE), the mean absolute error was 0.41 eV (46% of the mean size) in rev-vdW-DF2, 0.50 (55%) in r²SCAN+rVV10, 0.35 (39%) in optB88-vdW and 0.16 (18%) in RPBE. On average rev-vdW-DF2 put the 7 from the gas 0.56 eV (77%) too low, the 5 splittings on the surface 0.29 eV (31%) too low and the 3 recombinations 0.28 eV (22%) too high. In rev-vdW-DF2, 29 differences between them of over 0.2 eV (0.87 on average) were 58% off, and 86% had the right sign. So rev-vdW-DF2 missed our pass mark (0.2 eV and 25%, with differences under 50% off and 85% right in sign). RPBE met it. Trends between faces are barely tested. No measured case had a halogen, a precursor or a large ligand, or was on Mo or a silicide.", "A random 162 steps were searched again on PET-MAD alone, about three times as hard and from another seed. In rev-vdW-DF2 its top was over 0.1 eV lower (about 14% of a typical barrier) in 24, and that much higher in 11. Only 10 of the lower ones were converged saddles that lead to the products, and those were at most 0.5 eV lower.", "As a test of the program alone, VASP made r²SCAN+rVV10 single points on the same structures for 1099 steps of smaller fragments without spin. Its barriers differed from our DFT code's by a mean 0.004 eV (0.6% of their mean size), and by at most 0.03."], "outcome": "The top is a saddle that was converged on DFT's forces, with a negative curvature along its mode. DFT relaxations from its two sides gave the structures before and after it. Those could stop at 0.05 eV/Å, so either may be a shelf and no true minimum. It's the highest point of a path of several stages, not all of which DFT followed. The reactants are still whole on both sides of this saddle, so it only changes how they're bound. ", "in_rev-vdW-DF2": {"apart": {"SiH3OCH(CH2N(CH3)2)(CH3)*": "no bond to the slab", "SiH2OCH(CH2N(CH3)2)(CH3)*": "Si to 2 Cu; H to 1 Cu", "H*": "H to 3 Cu"}, "along_the_path": {"before": {"eV_against_the_top_on_the_structures_mesh": -0.01, "parting_Si20–H21_Å": 1.52, "bonded": "no bond to the slab"}, "top": {"eV_against_the_top_on_the_structures_mesh": 0.0, "parting_Si20–H21_Å": 1.53, "bonded": "Si to 1 Cu; H to 1 Cu"}, "after": {"eV_against_the_top_on_the_structures_mesh": -0.15, "parting_Si20–H21_Å": 1.7, "bonded": "Si to 3 Cu; H to 1 Cu (×2)"}}, "at_the_top": {"bonds_to_the_slab_Å": {"Si20–Cu(s)": [2.8], "H21–Cu(s)": [1.8]}, "own_bonds_Å": {"C1–C5": 1.52, "C5–C7": 1.53, "C7–N10": 1.46, "N10–C11": 1.46, "N10–C15": 1.46, "C5–O19": 1.46, "O19–Si20": 1.67, "Si20–H21": 1.53, "Si20–H22": 1.5, "Si20–H23": 1.5}, "bader_charge_e": -0.04, "bader_charges_e": {"C1": 0.02, "C5": 0.45, "C7": 0.33, "N10": -0.95, "C11": 0.32, "C15": 0.31, "O19": -1.35, "Si20": 2.72}, "work_function_eV": {"clean": 5.02, "with_it": 3.58}, "d_band_centre_of_the_bonded_atoms_when_clean_eV": -2.44, "largest_move_of_a_slab_atom_Å": 0.08, "wavenumbers_cm-1": "40i 40 45 51 67 78 99 114 127 183 194 237 265 276 309 350 370 421 429 492 497 596 632 682 797 829 864 883 896 939 1022 1026 1028 1047 1076 1083 1112 1138 1180 1241 1272 1290 1327 1353 1360 1385 1411 1420 1427 1432 1435 1438 1444 1446 1830 2044 2092 2816 2822 2834 2898 2940 2946 2947 2959 2994 3003 3009 3023", "structure_Å": "C1 0.00 0.00 4.21; H2 0.21 0.92 3.65; H3 -0.91 0.16 4.80; H4 0.83 -0.20 4.90; C5 -0.20 -1.15 3.24; H6 -1.07 -0.95 2.59; C7 -0.38 -2.50 3.93; H8 -0.98 -2.35 4.86; H9 0.61 -2.86 4.28; N10 -0.98 -3.52 3.08; C11 -0.53 -4.86 3.44; H12 0.56 -4.95 3.28; H13 -0.76 -5.12 4.49; H14 -1.02 -5.60 2.78; C15 -2.44 -3.44 3.16; H16 -2.80 -3.64 4.19; H17 -2.89 -4.17 2.47; H18 -2.78 -2.44 2.85; O19 0.93 -1.20 2.31; Si20 2.41 -1.91 2.59; H21 3.46 -1.10 1.83; H22 2.78 -1.77 4.03; H23 2.40 -3.37 2.24; Cu(s) 3.32 -1.22 0.03"}}, "notes": ["SiH3OCH(CH2N(CH3)2)(CH3)* is taken as it lands from the gas, with no full bond from its Si to the slab. A form with one may be much lower, and may be the one in which it lands on another face.", "In RPBE the reactant lies above the free molecule at this structure, so that method's rates here mean little.", "In r²SCAN+rVV10 the top lies below the reactants or the products, so the barrier is only the rise to the higher of those."], "doubts": ["Some of these results are doubtful; see the notes after them."], "notes_on_the_results": {"doubts": ["On PET-MAD the molecule broke as it landed in 62 of 112 tries, so it probably also has a faster way to split than this one."]}, "run_times": ["a search for a fragment's poses with the learned potential PET-MAD (87 atoms): 1,085 s on 16 vCPUs (Intel Xeon).", "a search for a step's saddles with the learned potential PET-MAD (87 atoms): 1,766 s on 16 vCPUs (Intel Xeon).", "rev-vdW-DF2 search for a saddle and its ends in our DFT code, with the learned potential PET-MAD choosing the steps, 2 runs (87 atoms): 406 to 1,735 s each on 16 vCPUs (AMD EPYC).", "rev-vdW-DF2 relaxation of a slab in our DFT code (64 atoms): 33 s on 16 vCPUs (AMD EPYC).", "rev-vdW-DF2 single point on a slab in our DFT code, with a search for lower electronic states, 3 runs (64 to 87 atoms): 22 to 499 s each on 16 vCPUs (AMD EPYC).", "r²SCAN+rVV10 single point on a slab in our DFT code, with a search for lower electronic states, 2 runs (64 to 87 atoms): 210 to 307 s each on 16 vCPUs (AMD EPYC).", "optB88-vdW single point on a slab in our DFT code, with a search for lower electronic states, 2 runs (64 to 87 atoms): 73 to 106 s each on 16 vCPUs (Intel Xeon).", "RPBE single point on a slab in our DFT code, with a search for lower electronic states, 2 runs (64 to 87 atoms): 50 to 98 s each on 16 vCPUs (AMD EPYC, Intel Xeon).", "searches for saddles and their ends with a learned potential, and not DFT (87 atoms): 16 s on one shared H100.", "rev-vdW-DF2 force constants of an adsorbate by finite differences in our DFT code, 4 runs (87 atoms): 556 to 1,673 s each on 16 vCPUs (Intel Xeon)."]}